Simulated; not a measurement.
{"material": "Sb(0001) on ScN(001) (rock salt structure)", "family": "metal films on covalent crystals", "design": {"metal": "Sb(0001)", "substrate": "ScN(001)"}, "interface": "Sb(0001) on ScN(001) (rock salt structure)", "metal_structure": "α-arsenic", "model": "A clean film on a clean face, at 0 K. It is strained to a common cell with at least six of its atoms to a layer, and never to a smaller one or a multiple of that, even where the two lattices match, so it usually meets the face at many different sites. The work of adhesion is the work to part them, or twice the metal's surface energy if that is less. The contact angle follows from it by the Young–Dupré equation.", "method": "r²SCAN+rVV10 with PAW, in the DFT code. The learned potential PET-MAD searched for the face's reconstruction and the film's placing, and DFT relaxed the lowest that it found, with the ceramic's lower half held and the film's outer layers rigid. There is no dipole correction. Each material's crystal, the ceramic's surface energy and the metal's were calculated once beforehand, and aren't among this design's timed runs. The crystals are from the DFT code, and a surface energy whose method isn't given above is from the DFT code.", "check_against_measurements": {"summary": "This method failed its check. The work of adhesion was compared with published wetting, mostly read at second hand. Nearly all is of liquid drops, whose works were divided by 0.78, the median ratio of the liquids' measured tensions to the calculated surface energies. On 27 pairs, changes were 0.65 J/m² off, where 0.45 was allowed and predicting none gives 0.61, and the values were 0.7 J/m² too high on average, perhaps because the measured faces were oxidised. Changes of metal on one crystal were 0.44 off, against 0.70, and changes of crystal 0.92, against 0.36. The angle was not scored, and the height and the barrier are unchecked. Only six of the listed crystals were compared, and no film of Sb, Bi or a compound.", "properties": {}}, "warnings": ["A barrier below about 1 eV may be no barrier at all, since r²SCAN's Fermi level stops near its own conduction edge, which lies up to 0.8 eV below HSE06's."], "caution": "Some of these results are doubtful; see the notes after them.", "work_of_adhesion_J_per_m2": 0.45, "work_to_part_J_per_m2": 0.45, "work_to_part_before_sides_relax_J_per_m2": 0.47, "work_to_part_by_PET_MAD_J_per_m2": 0.37, "given_back_as_sides_relax_J_per_m2": {"film": 0.0, "ceramic": 0.01}, "contact_angle_degrees": 59, "metal_surface_energy_J_per_m2": 0.3, "ceramic_surface_energy_mean_of_both_faces_J_per_m2": 1.58, "first_layer_above_highest_ceramic_atom_angstrom": 3.15, "first_layer_to_nearest_ceramic_atom": {"Sb–Sc": {"least_angstrom": 3.31, "mean_angstrom": 3.39, "film_atoms": 7, "film_atoms_near_the_least": 7, "near_means_within_angstrom": 0.35}, "Sb–N": {"least_angstrom": 3.39, "mean_angstrom": 3.45, "film_atoms": 7, "film_atoms_near_the_least": 7, "near_means_within_angstrom": 0.35}}, "in_the_top_angstrom_of_a_cell_of_the_bare_face": "1 N and 1 Sc", "area_angstrom2": 110.8, "film_principal_strains": [0.0373, -0.0589], "angle_as_laid_between_film_shortest_in_plane_bond_and_face_shortest_repeat_degrees": 12.5, "k_mesh": [6, 1, 1], "electron_barrier_with_HSE06_edges_eV": 0.47, "ceramic_HSE06_gap_on_its_mesh_eV": 0.9, "barrier_range_over_the_middle_atoms_eV": 0.19, "barrier_definition": "The bulk's HSE06 conduction edge, lined up on the electrostatic potential at the slab's middle atoms, less the slab's r²SCAN+rVV10 Fermi level. The range is the span of those atoms' line-ups. That span is between single sites of a thin, relaxed slab, and isn't the mean's error. In 173 test designs the innermost atoms alone moved the mean by at most about 0.25 eV.", "crystals": ["ScN is indexed in Fm-3m, with a = 4.489 Å, as DFT relaxed it. It started from the Crystallography Open Database's entry 1539297, which PET-MAD relaxed first.", "Sb is indexed in R-3m, with a = 4.328 Å, c = 11.344 Å, as DFT relaxed it. It started from the Crystallography Open Database's entry 9009655, which PET-MAD relaxed first."], "structure_relaxed_by_PET_MAD": {"cell_angstrom": [[3.174, 3.174, 0.0], [-19.046, 15.872, 0.0], [0.0, 0.0, 30.221]], "elements": ["Sc", "Sc", "Sc", "Sc", "Sc", "Sc", "Sc", "Sc", "Sc", "Sc", "Sc", "N", "N", "N", "N", "N", "N", "N", "N", "N", "N", "N", "Sc", "Sc", "Sc", "Sc", "Sc", "Sc", "Sc", "Sc", "Sc", "Sc", "Sc", "N", "N", "N", "N", "N", "N", "N", "N", "N", "N", "N", "Sc", "Sc", "Sc", "Sc", "Sc", "Sc", "Sc", "Sc", "Sc", "Sc", "Sc", "N", "N", "N", "N", "N", "N", "N", "N", "N", "N", "N", "Sc", "Sc", "Sc", "Sc", "Sc", "Sc", "Sc", "Sc", "Sc", "Sc", "Sc", "N", "N", "N", "N", "N", "N", "N", "N", "N", "N", "N", "Sb", "Sb", "Sb", "Sb", "Sb", "Sb", "Sb", "Sb", "Sb", "Sb", "Sb", "Sb", "Sb", "Sb", "Sb", "Sb", "Sb", "Sb", "Sb", "Sb", "Sb", "Sb", "Sb", "Sb", "Sb", "Sb", "Sb", "Sb", "Sb", "Sb", "Sb", "Sb", "Sb", "Sb", "Sb", "Sb", "Sb", "Sb", "Sb", "Sb", "Sb", "Sb"], "positions_angstrom": [[-14.284, 17.459, 5.506], [-11.11, 14.284, 5.506], [-14.284, 14.284, 5.506], [-7.936, 11.11, 5.506], [-11.11, 11.11, 5.506], [-4.761, 7.936, 5.506], [-7.936, 7.936, 5.506], [-1.587, 4.761, 5.506], [-4.761, 4.761, 5.506], [1.587, 1.587, 5.506], [-1.587, 1.587, 5.506], [-15.872, 15.872, 5.5], [-12.698, 12.698, 5.5], [-12.698, 15.872, 5.5], [-9.523, 9.523, 5.5], [-9.523, 12.698, 5.5], [-6.349, 6.349, 5.5], [-6.349, 9.523, 5.5], [-3.174, 3.175, 5.5], [-3.174, 6.349, 5.5], [-0.0, 0.0, 5.5], [-0.0, 3.175, 5.5], [-15.872, 15.872, 7.69], [-12.697, 12.697, 7.69], [-12.697, 15.872, 7.69], [-9.523, 9.523, 7.69], [-9.523, 12.697, 7.69], [-6.349, 6.349, 7.69], [-6.349, 9.523, 7.69], [-3.174, 3.174, 7.69], [-3.174, 6.349, 7.69], [0.0, 0.0, 7.69], [0.0, 3.174, 7.69], [-14.284, 17.459, 7.69], [-11.11, 14.285, 7.69], [-14.284, 14.285, 7.69], [-7.936, 11.11, 7.69], [-11.11, 11.11, 7.69], [-4.762, 7.936, 7.69], [-7.936, 7.936, 7.69], [-1.587, 4.762, 7.69], [-4.762, 4.762, 7.69], [1.587, 1.587, 7.69], [-1.587, 1.587, 7.69], [-14.285, 17.458, 9.947], [-11.114, 14.284, 9.946], [-14.288, 14.281, 9.945], [-7.933, 11.116, 9.947], [-11.106, 11.11, 9.947], [-4.763, 7.931, 9.947], [-7.936, 7.94, 9.947], [-1.587, 4.761, 9.946], [-4.769, 4.76, 9.945], [1.588, 1.594, 9.948], [-1.581, 1.589, 9.948], [-15.874, 15.873, 9.95], [-12.7, 12.694, 9.948], [-12.704, 15.867, 9.944], [-9.516, 9.531, 9.945], [-9.521, 12.703, 9.95], [-6.356, 6.346, 9.947], [-6.347, 9.526, 9.951], [-3.175, 3.175, 9.951], [-3.18, 6.342, 9.945], [0.007, 0.006, 9.949], [0.005, 3.183, 9.948], [-15.872, 15.871, 12.137], [-12.701, 12.691, 12.14], [-12.704, 15.863, 12.156], [-9.516, 9.531, 12.159], [-9.522, 12.702, 12.146], [-6.357, 6.343, 12.149], [-6.345, 9.524, 12.14], [-3.176, 3.175, 12.133], [-3.183, 6.339, 12.152], [0.009, 0.005, 12.155], [0.005, 3.184, 12.16], [-14.286, 17.452, 12.114], [-11.13, 14.277, 12.111], [-14.31, 14.262, 12.107], [-7.916, 11.138, 12.112], [-11.096, 11.122, 12.113], [-4.778, 7.914, 12.11], [-7.932, 7.947, 12.115], [-1.59, 4.764, 12.115], [-4.791, 4.745, 12.109], [1.602, 1.613, 12.115], [-1.564, 1.611, 12.114], [-13.547, 15.173, 15.38], [-14.581, 19.165, 15.376], [-18.62, 20.068, 15.387], [-19.444, 24.268, 15.383], [-23.568, 25.11, 15.39], [-24.558, 29.126, 15.374], [-28.555, 30.114, 15.387], [-15.341, 16.824, 16.89], [-16.26, 20.89, 16.919], [-20.277, 21.852, 16.897], [-21.194, 25.935, 16.919], [-25.33, 26.786, 16.901], [-26.205, 30.894, 16.909], [-11.205, 15.968, 16.917], [-12.125, 13.646, 19.43], [-13.032, 17.727, 19.43], [-17.113, 18.634, 19.43], [-18.02, 22.715, 19.43], [-22.101, 23.622, 19.43], [-23.008, 27.704, 19.43], [-27.09, 28.61, 19.43], [-13.788, 15.308, 20.94], [-14.694, 19.39, 20.94], [-18.776, 20.297, 20.94], [-19.683, 24.378, 20.94], [-23.764, 25.285, 20.94], [-24.671, 29.366, 20.94], [-28.752, 30.273, 20.94], [-15.45, 16.971, 23.211], [-16.357, 21.052, 23.211], [-20.438, 21.96, 23.211], [-21.346, 26.041, 23.211], [-25.427, 26.948, 23.211], [-26.334, 31.029, 23.211], [-11.369, 16.064, 23.211], [-12.125, 13.646, 24.721], [-13.032, 17.727, 24.721], [-17.113, 18.634, 24.721], [-18.02, 22.715, 24.721], [-22.101, 23.622, 24.721], [-23.008, 27.704, 24.721], [-27.09, 28.61, 24.721]]}, "structure_relaxed_by_DFT": {"cell_angstrom": [[3.174, 3.174, 0.0], [-19.046, 15.872, 0.0], [0.0, 0.0, 30.221]], "elements": ["Sc", "Sc", "Sc", "Sc", "Sc", "Sc", "Sc", "Sc", "Sc", "Sc", "Sc", "N", "N", "N", "N", "N", "N", "N", "N", "N", "N", "N", "Sc", "Sc", "Sc", "Sc", "Sc", "Sc", "Sc", "Sc", "Sc", "Sc", "Sc", "N", "N", "N", "N", "N", "N", "N", "N", "N", "N", "N", "Sc", "Sc", "Sc", "Sc", "Sc", "Sc", "Sc", "Sc", "Sc", "Sc", "Sc", "N", "N", "N", "N", "N", "N", "N", "N", "N", "N", "N", "Sc", "Sc", "Sc", "Sc", "Sc", "Sc", "Sc", "Sc", "Sc", "Sc", "Sc", "N", "N", "N", "N", "N", "N", "N", "N", "N", "N", "N", "Sb", "Sb", "Sb", "Sb", "Sb", "Sb", "Sb", "Sb", "Sb", "Sb", "Sb", "Sb", "Sb", "Sb", "Sb", "Sb", "Sb", "Sb", "Sb", "Sb", "Sb", "Sb", "Sb", "Sb", "Sb", "Sb", "Sb", "Sb", "Sb", "Sb", "Sb", "Sb", "Sb", "Sb", "Sb", "Sb", "Sb", "Sb", "Sb", "Sb", "Sb", "Sb"], "positions_angstrom": [[-14.284, 17.459, 5.506], [-11.11, 14.284, 5.506], [-14.284, 14.284, 5.506], [-7.936, 11.11, 5.506], [-11.11, 11.11, 5.506], [-4.761, 7.936, 5.506], [-7.936, 7.936, 5.506], [-1.587, 4.761, 5.506], [-4.761, 4.761, 5.506], [1.587, 1.587, 5.506], [-1.587, 1.587, 5.506], [-15.872, 15.872, 5.5], [-12.698, 12.698, 5.5], [-12.698, 15.872, 5.5], [-9.523, 9.523, 5.5], [-9.523, 12.698, 5.5], [-6.349, 6.349, 5.5], [-6.349, 9.523, 5.5], [-3.174, 3.175, 5.5], [-3.174, 6.349, 5.5], [-0.0, 0.0, 5.5], [-0.0, 3.175, 5.5], [-15.872, 15.872, 7.69], [-12.697, 12.697, 7.69], [-12.697, 15.872, 7.69], [-9.523, 9.523, 7.69], [-9.523, 12.697, 7.69], [-6.349, 6.349, 7.69], [-6.349, 9.523, 7.69], [-3.174, 3.174, 7.69], [-3.174, 6.349, 7.69], [0.0, 0.0, 7.69], [0.0, 3.174, 7.69], [-14.284, 17.459, 7.69], [-11.11, 14.285, 7.69], [-14.284, 14.285, 7.69], [-7.936, 11.11, 7.69], [-11.11, 11.11, 7.69], [-4.762, 7.936, 7.69], [-7.936, 7.936, 7.69], [-1.587, 4.762, 7.69], [-4.762, 4.762, 7.69], [1.587, 1.587, 7.69], [-1.587, 1.587, 7.69], [-14.285, 17.458, 9.944], [-11.113, 14.284, 9.944], [-14.287, 14.282, 9.943], [-7.934, 11.113, 9.945], [-11.107, 11.11, 9.945], [-4.762, 7.932, 9.944], [-7.936, 7.938, 9.945], [-1.587, 4.761, 9.944], [-4.765, 4.76, 9.944], [1.587, 1.591, 9.945], [-1.584, 1.588, 9.944], [-15.874, 15.871, 9.955], [-12.7, 12.694, 9.954], [-12.703, 15.866, 9.946], [-9.517, 9.528, 9.948], [-9.521, 12.701, 9.954], [-6.354, 6.345, 9.951], [-6.347, 9.524, 9.956], [-3.175, 3.174, 9.956], [-3.179, 6.343, 9.949], [0.005, 0.004, 9.952], [0.005, 3.179, 9.949], [-15.874, 15.869, 12.137], [-12.7, 12.693, 12.141], [-12.705, 15.866, 12.147], [-9.517, 9.53, 12.151], [-9.52, 12.702, 12.143], [-6.355, 6.344, 12.144], [-6.346, 9.524, 12.139], [-3.174, 3.174, 12.137], [-3.18, 6.342, 12.147], [0.006, 0.004, 12.148], [0.005, 3.182, 12.149], [-14.287, 17.45, 12.126], [-11.128, 14.275, 12.127], [-14.307, 14.261, 12.122], [-7.915, 11.134, 12.126], [-11.095, 11.119, 12.125], [-4.775, 7.913, 12.123], [-7.93, 7.944, 12.128], [-1.589, 4.76, 12.125], [-4.787, 4.742, 12.125], [1.602, 1.608, 12.128], [-1.565, 1.606, 12.125], [-13.564, 15.182, 15.301], [-14.557, 19.199, 15.29], [-18.624, 20.096, 15.311], [-19.46, 24.261, 15.295], [-23.57, 25.131, 15.293], [-24.544, 29.158, 15.303], [-28.564, 30.114, 15.301], [-15.334, 16.853, 16.82], [-16.263, 20.904, 16.844], [-20.289, 21.872, 16.829], [-21.191, 25.956, 16.83], [-25.329, 26.804, 16.824], [-26.221, 30.903, 16.839], [-11.206, 15.985, 16.835], [-12.118, 13.644, 19.196], [-13.025, 17.725, 19.196], [-17.106, 18.632, 19.196], [-18.013, 22.713, 19.196], [-22.094, 23.62, 19.196], [-23.001, 27.701, 19.196], [-27.083, 28.608, 19.196], [-13.781, 15.306, 20.706], [-14.688, 19.388, 20.706], [-18.769, 20.294, 20.706], [-19.676, 24.376, 20.706], [-23.757, 25.283, 20.706], [-24.664, 29.364, 20.706], [-28.745, 30.271, 20.706], [-15.443, 16.969, 22.977], [-16.35, 21.05, 22.977], [-20.432, 21.957, 22.977], [-21.339, 26.039, 22.977], [-25.42, 26.946, 22.977], [-26.327, 31.027, 22.977], [-11.362, 16.062, 22.977], [-12.118, 13.644, 24.487], [-13.025, 17.725, 24.487], [-17.106, 18.632, 24.487], [-18.013, 22.713, 24.487], [-22.094, 23.62, 24.487], [-23.001, 27.701, 24.487], [-27.083, 28.608, 24.487]]}, "notes_on_the_results": {"warnings": ["With so narrow a gap in HSE06, the slab probably has next to none in r²SCAN, so the barrier means little."]}, "run_times": ["search of a film's placings with PET-MAD (130 atoms): 63 s on 16 vCPUs (AMD EPYC).", "r²SCAN+rVV10 relaxation of a slab, 5 runs (42 to 130 atoms): 52 to 237 s each on 16 vCPUs (Intel Xeon).", "r²SCAN+rVV10 relaxation of a joined cell (130 atoms): 253 s on 16 vCPUs (AMD EPYC).", "r²SCAN+rVV10 relaxation of a bare slab, 2 runs (88 atoms): 77 to 125 s each on 16 vCPUs (AMD EPYC).", "r²SCAN+rVV10 relaxation of a bare film in the DFT code, 2 runs (42 atoms): 54 to 122 s each on 16 vCPUs (AMD EPYC, Intel Xeon).", "r²SCAN+rVV10 single point of a crystal (2 atoms): 5 s on 16 vCPUs (Intel Xeon).", "HSE06 single point of a crystal (2 atoms): 9 s on 16 vCPUs (Intel Xeon).", "r²SCAN+rVV10 single point of a joined cell (130 atoms): 105 s on 16 vCPUs (Intel Xeon)."]}